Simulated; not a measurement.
{"step": "Ru(EtCp)(dmpd)* + H* → Ru(EtCp)* + Hdmpd*", "abbreviations": {"dmpd": "2,4-dimethylpentadienyl, C7H11", "Hdmpd": "2,4-dimethyl-1,3-pentadiene, C7H12", "EtCp": "ethylcyclopentadienyl, C7H9"}, "face": "Ru(0001)", "about": "Part of a network of reactions for the thermal atomic layer deposition of Ru on itself. The slab was cut from the crystal at rev-vdW-DF2's lattice (a = 2.711, c = 4.276 Å), and is 6.4 Å thick, with its lowest 50% of atoms held. In rev-vdW-DF2's tests of this slab with Cl, CO and an adatom, a finer k-mesh than the energies' moved an energy of adsorption by up to 0.01 eV (0.5%), a wider cell (where the site was the same) by 0.01 eV (0.6%), and more held layers by 0.07 eV (3.3%), where the percentages are of those energies' mean size.", "method": "Plane-wave PAW DFT in our DFT code. rev-vdW-DF2 made the structures and vibrations, from starts that learned potentials proposed, and r²SCAN+rVV10, optB88-vdW and RPBE are single points on those structures. optB88-vdW is close kin to rev-vdW-DF2, so their agreement shows little, and RPBE has no dispersion, so it binds large fragments too weakly. A star marks what is adsorbed. Each fragment is alone in its cell on a clean face, where a film that grows is crowded and rough. Energies are electronic, with no zero-point energy unless they say so. The slab is Ru100, with its lowest 50 atoms held, in a cell of 1.59 nm² by 27.5 Å, with a dipole correction. Its k-mesh is 2×2 shifted for structures and 3×3 shifted for energies, which are extrapolated from a Gaussian smearing of 0.2 eV. Each energy had a search for lower electronic states. rev-vdW-DF2's also tested for a magnet, and the other methods have spin only where it found one. Wavenumbers are with the slab held still, so by the reduced mass the stretch of a bond to one of its atoms is too low, by up to about half where that atom is much the lighter. Reactants and products are each at their lowest found, and apart, from runs that aren't among those timed here. For a metal complex that any cycle doses, a whole silane, H2, O2, O3 and N2O, that is only among the forms in which it lands from the gas. Atoms count as bonded within 1.22 times the sum of their covalent radii plus 0.1 Å, and hollows of different stacking aren't told apart.", "search": "The learned potential PET-MAD began 64 scans, and refined the lowest. Another learned potential climbed from 32 copies of the lowest tops. DFT tried 3 of the lowest paths, and a lower one may exist. Moves between sites and conformers are taken to be faster than the step. One calculator jumped between all these structures, which is the likely cause of any warning on its trajectory's energy.", "known_errors": ["Against 15 barriers of small molecules on Ru, Rh, Ir and NiAl, derived from measurements (three are those of functionals that match molecular beams, one of them RPBE), the mean absolute error was 0.41 eV (46% of the mean size) in rev-vdW-DF2, 0.50 (55%) in r²SCAN+rVV10, 0.35 (39%) in optB88-vdW and 0.16 (18%) in RPBE. On average rev-vdW-DF2 put the 7 from the gas 0.56 eV (77%) too low, the 5 splittings on the surface 0.29 eV (31%) too low and the 3 recombinations 0.28 eV (22%) too high. In rev-vdW-DF2, 29 differences between them of over 0.2 eV (0.87 on average) were 58% off, and 86% had the right sign. So rev-vdW-DF2 missed our pass mark (0.2 eV and 25%, with differences under 50% off and 85% right in sign). RPBE met it. Trends between faces are barely tested. No measured case had a halogen, a precursor or a large ligand, or was on Mo or a silicide.", "In all 26 whole reactions that were checked against tabulated enthalpies (of metal halides, carbonyls and RuO₄), all four methods put the way from the gaseous precursor to the film too far uphill, by a mean 1.6 to 1.9 eV a molecule (47% to 57% of the mean size). Their spread doesn't show this error, and how it's shared among the steps is unknown.", "A random 162 steps were searched again on PET-MAD alone, about three times as hard and from another seed. In rev-vdW-DF2 its top was over 0.1 eV lower (about 14% of a typical barrier) in 24, and that much higher in 11. Only 10 of the lower ones were converged saddles that lead to the products, and those were at most 0.5 eV lower.", "As a test of the program alone, VASP made r²SCAN+rVV10 single points on the same structures for 1099 steps of smaller fragments without spin. Its barriers differed from our DFT code's by a mean 0.004 eV (0.6% of their mean size), and by at most 0.03."], "outcome": "On the lowest proposed path DFT couldn't converge this step's saddle, so the barrier is only an estimate, which may be too high or too low. The top is no stationary point: DFT relaxed it with its reacting coordinates held where PET-MAD's path was highest, and with springs on any other bond within the adsorbate that was about to part. Its distances from the slab were held too, as a first relaxation slid away from that point or was otherwise unsound. ", "reaction_energy_eV": {"rev-vdW-DF2": -2.26, "r²SCAN+rVV10": -2.42, "optB88-vdW": -2.23, "RPBE": -1.68, "range": "0.74 eV, 34% of their mean size (0.19 eV without RPBE)", "signs": "agree"}, "in_rev-vdW-DF2": {"apart": {"Ru(EtCp)(dmpd)*": "C to 1 Ru (×2)", "H*": "H to 3 Ru", "Ru(EtCp)*": "Ru to 3 Ru", "Hdmpd*": "C to 2 Ru (×2); C to 1 Ru (×2)"}, "at_the_top": {"bonds_to_the_slab_Å": {"C2–Ru(s)": [2.15], "C10–Ru(s)": [2.25], "C12–Ru(s)": [2.27], "C13–Ru(s)": [2.13], "H36–Ru(s)": [1.78, 1.89, 1.97]}, "own_bonds_Å": {"Ru1–C2": 2.28, "Ru1–H3": 1.86, "C2–H3": 1.24, "Ru1–C5": 2.24, "C2–C5": 1.45, "C5–C6": 1.52, "C5–C10": 1.48, "C10–C12": 1.44, "C12–C13": 1.48, "Ru1–H14": 1.84, "C12–C16": 1.52, "C20–C24": 1.53, "Ru1–C27": 2.16, "C24–C27": 1.5, "Ru1–C28": 2.14, "C27–C28": 1.45, "Ru1–C30": 2.19, "C28–C30": 1.44, "Ru1–C32": 2.21, "C30–C32": 1.43, "Ru1–C34": 2.21, "C27–C34": 1.44, "C32–C34": 1.43}, "bader_charge_e": -0.47, "bader_charges_e": {"Ru1": 0.57, "C2": -0.31, "C5": -0.1, "C6": 0.02, "C10": -0.11, "C12": -0.09, "C13": -0.19, "C16": 0.01, "C20": 0.03, "C24": 0.06, "C27": -0.07, "C28": -0.11, "C30": -0.09, "C32": -0.1, "C34": -0.1}, "work_function_eV": {"clean": 5.29, "with_it": 4.01}, "d_band_centre_of_the_bonded_atoms_when_clean_eV": -1.46, "largest_move_of_a_slab_atom_Å": 0.18, "wavenumbers_cm-1": "26i 25 35 54 63 69 74 110 122 145 146 165 194 205 219 244 256 276 305 314 333 347 355 375 391 419 429 441 466 530 551 566 567 576 581 651 657 772 784 795 803 808 839 842 858 869 878 929 941 956 962 981 991 1000 1001 1002 1024 1028 1036 1045 1058 1101 1175 1193 1197 1211 1246 1250 1260 1288 1294 1310 1335 1349 1350 1353 1361 1376 1377 1394 1408 1417 1422 1430 1432 1435 1440 1452 1686 2451 2770 2829 2873 2879 2893 2918 2932 2968 2987 2993 3001 3005 3007 3016 3114 3124 3133 3144"}}, "notes": ["Ru(EtCp)(dmpd)* is taken as it lands from the gas, with no full bond from its Ru to the slab. A form with one may be much lower, and may be the one in which it lands on another face.", "Whatever has over nine atoms other than H is in a wider cell than the rest. Each energy is taken against its own cell's clean slab."], "run_times": ["a search for a fragment's poses with the learned potential PET-MAD (135 atoms): 786 s on 16 vCPUs (AMD EPYC).", "a search for a step's saddles with the learned potential PET-MAD (136 atoms): 6,139 s on 16 vCPUs (AMD EPYC).", "rev-vdW-DF2 search for a saddle and its ends in our DFT code, with the learned potential PET-MAD choosing the steps (136 atoms): 15,596 s on 16 vCPUs (AMD EPYC).", "rev-vdW-DF2 relaxation of a slab in our DFT code (100 atoms): 82 s on 16 vCPUs (AMD EPYC).", "rev-vdW-DF2 single point on a slab in our DFT code, with a search for lower electronic states, 3 runs (100 to 136 atoms): 43 to 1,062 s each on 16 vCPUs (AMD EPYC).", "r²SCAN+rVV10 single point on a slab in our DFT code, with a search for lower electronic states, 2 runs (100 to 136 atoms): 330 to 769 s each on 16 vCPUs (AMD EPYC).", "optB88-vdW single point on a slab in our DFT code, with a search for lower electronic states, 2 runs (100 to 136 atoms): 94 to 221 s each on 16 vCPUs (AMD EPYC).", "RPBE single point on a slab in our DFT code, with a search for lower electronic states, 2 runs (100 to 136 atoms): 73 to 167 s each on 16 vCPUs (AMD EPYC).", "searches for saddles and their ends with a learned potential, and not DFT (136 atoms): 39 s on one shared H100.", "rev-vdW-DF2 relaxation of a held top in our DFT code, with the learned potential PET-MAD choosing the steps (136 atoms): 346 s on 16 vCPUs (AMD EPYC).", "rev-vdW-DF2 force constants of an adsorbate by finite differences in our DFT code, 6 runs (136 atoms): 2,046 to 2,208 s each on 16 vCPUs (AMD EPYC)."]}